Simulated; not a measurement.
{"formula": "Cs2Mg2Po3", "space_group": "C2/m", "property": "spin–orbit splittings at the band edges", "method": {"name": "r²SCAN with spin–orbit coupling", "program": "dft", "known_error": "In our tests on 11 semiconductors with no atom heavier than tellurium, r²SCAN's split-off energies were typically 5% under the measured ones (in Carrier and Wei, arXiv:cond-mat/0403409), while its gaps are usually too narrow, and its spin splittings have had only one test against measurement (Sakano et al., arXiv:1205.3005)."}, "notes": ["The bands, and so the gap, were made self-consistent with spin–orbit coupling, with no atom moved.", "The crystal has an inversion, which with time reversal keeps every level twofold, so no band's spins are split.", "Coordinates of k are in the reciprocal axes of the conventional cell.", "The remaining notes are on the crystal's structure and ground state.", "Nearly all the compounds of Po from which the hull is built are copies of like elements' compounds, so a missing competing phase is likelier than usual.", "Without spin–orbit coupling, the gap in r²SCAN+rVV10 of a compound of Pb, Bi or Po can be far wider than the real one, as it is in PbTe and Bi₂Te₃.", "With spin–orbit coupling a gap in r²SCAN+rVV10 is usually too narrow, so it needn't be nearer the real one than the gap without."], "values": {"r²SCAN_gap_without_the_coupling_eV": 1.4, "r²SCAN_gap_with_the_coupling_eV": 1.05, "valence_top_at": "near k = (0.95, 0, −0.38)", "conduction_bottom_at": "Γ", "valence_spin_splitting_meV": 0, "valence_spin_splitting_coefficient_α_eV_Å": 0, "conduction_spin_splitting_meV": 0, "conduction_spin_splitting_coefficient_α_eV_Å": 0}, "structure": {"cell": {"a": 15.635, "b": 4.768, "c": 9.59, "beta": 123.39}, "sites": [["Cs", "4i", 0.4345, 0, 0.6515], ["Mg", "4i", 0.1965, 0, 0.0666], ["Po", "2a", 0, 0, 0], ["Po", "4i", 0.1851, 0, 0.7503]], "relaxed_in": "r²SCAN+rVV10", "starting_structure": "a guess, made by putting other elements into another crystal's structure, with its cell estimated from like compounds, by learned potentials and a fit to DFT's volumes"}, "ground_state": {"method": "r²SCAN+rVV10", "program": "dft", "energy_above_hull_meV_per_atom": 45, "magnetic_order": "none"}, "notes_on_the_results": {"notes": ["Without the coupling, neither edge is a threefold level that lies clear of the other bands, so no split-off energy is given."]}, "run_times": {"this_property": ["r²SCAN single point, 2 runs (7 atoms): 18 s (36 k-points) and 42 s (135 k-points) on 4 vCPUs (Intel Xeon).", "r²SCAN single point with band energies, 3 runs (7 atoms, 36 k-points): from 18 s (bands at 11 k-points) to 62 s (bands at 86 k-points) on 4 vCPUs (Intel Xeon), summing to 1.9 min.", "r²SCAN+SOC single point with band energies (7 atoms, 36 k-points, with a search for the band edges over many further k-points): 4.9 min on 16 vCPUs (Intel Xeon).", "Together these used 90 vCPU-minutes."]}}